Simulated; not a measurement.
{"formula": "Hf6CoIr5", "space_group": "P2/m", "property": "Mössbauer parameters", "of": {"nucleus": "193Ir"}, "method": {"name": "r²SCAN", "program": "dft", "known_error": "These runs use the DFT code's usual PAW data, as the ground state did."}, "notes": ["The hyperfine field rests on the calculated magnetic order, leaves out its orbital and dipolar parts, which can be as large, and isn't given as a value. It has hardly been tested at this nucleus, and may be several times off.", "Spin–orbit coupling is left out, which can move the gradients at and beside Hf and Ir. In our tests it moved some heavy elements' by next to nothing, and Bi's in Bi₂Se₃ by over half.", "The gradients are those of the magnetic state, whose order, uneven filling of the orbitals or slight distortion can give a site a gradient or an asymmetry that the structure's symmetry forbids.", "Where the asymmetry is near 1, the signs and Vzz's axis say little.", "The remaining notes are on the crystal's structure and ground state.", "r²SCAN puts the magnetic metals Cr, Fe and Co too low in energy beside many of their compounds, so one that has been made can seem unstable, most of all where that element is among its competing phases.", "r²SCAN can give a metal moments that are too large, or that the real one lacks, and can choose the wrong order."], "caution": "Some of these results are doubtful; see the notes after them.", "values": {"sites": {"Ir1": {"isomer_shift_mm_per_s": 1.48, "quadrupole_splitting_mm_per_s": -2.42, "Vzz_1e21_V_per_m2": -14.6, "asymmetry": 0.7, "Vzz_axis": "along b (towards a neighbouring Co)", "contact_hyperfine_field_T": null}, "Ir2": {"isomer_shift_mm_per_s": 1.47, "quadrupole_splitting_mm_per_s": -2.41, "Vzz_1e21_V_per_m2": -14.1, "asymmetry": 0.84, "Vzz_axis": "at 65° to its shortest bond (to Hf)", "contact_hyperfine_field_T": null}, "Ir3": {"isomer_shift_mm_per_s": 1.21, "quadrupole_splitting_mm_per_s": -1.57, "Vzz_1e21_V_per_m2": -9.94, "asymmetry": 0.37, "Vzz_axis": "at 58° to its shortest bond (to Hf)", "contact_hyperfine_field_T": null}}, "mean_isomer_shift_mm_per_s": 1.37}, "structure": {"cell": {"a": 4.729, "b": 6.183, "c": 7.337, "beta": 105.72}, "sites": [["Hf", "2i", 0, 0.2478, 0], ["Hf", "4o", 0.3594, 0.2496, 0.6647], ["Co", "1d", 0.5, 0, 0], ["Ir", "1e", 0.5, 0.5, 0], ["Ir", "2m", 0.12, 0, 0.3188], ["Ir", "2n", 0.1171, 0.5, 0.3205]], "relaxed_in": "r²SCAN", "starting_structure": "a calculated one from the Alexandria database"}, "ground_state": {"method": "r²SCAN", "program": "dft", "energy_above_hull_meV_per_atom": 62, "magnetic_order": "antiferromagnetic"}, "notes_on_the_results": {"notes": ["The parameters are for atoms at rest. Velocities are for the γ ray of 73 keV. The splitting has the sign of eQVzz, for the ground level's tabulated quadrupole moment Q of +751 mb (Stone, IAEA, INDC(NDS)-0833, 2021). A site's number counts its element's sites in the structure's order.", "At Ir1 the calculation gives a contact hyperfine field of size 37.5 T.", "At Ir2 the calculation gives a contact hyperfine field of size 2.9 T.", "At Ir3, a coarser mesh of k-points changes the quadrupole splitting by 0.09 mm/s.", "At Ir3 the calculation gives a contact hyperfine field of size 0.8 T.", "By Löwdin's projections in the DFT code, Ir1's d orbitals hold 7.96 electrons, and dxy + dx²−y² − (dxz + dyz)/2 − dz² is +0.02, with z along the axis of Vzz; Ir2's d orbitals hold 7.95 electrons, and dxy + dx²−y² − (dxz + dyz)/2 − dz² is −0.09, with z along the axis of Vzz; Ir3's d orbitals hold 8.01 electrons, and dxy + dx²−y² − (dxz + dyz)/2 − dz² is −0.07, with z along the axis of Vzz. These counts move charge from anions to cations, so they compare only between sites with like neighbours, and to about 0.03 electron. A positive imbalance makes Vzz more positive, but uneven p orbitals, which aren't counted, often outweigh it.", "The isomer shift is against Ir metal, from the density at the nucleus by a straight line that is fitted to the measured shifts of 7 sites. So few sites make the known error itself unsure, and five of them are complex ions, which we calculated in salts of our own choice."]}, "run_times": {"this_property": ["r²SCAN single point with electric field gradients (24 atoms, 490 k-points, spin-polarised): 3.0 min on 60 vCPUs (Intel Xeon).", "r²SCAN single point with electric field gradients on a coarser k-mesh as a check (24 atoms, 240 k-points, spin-polarised): 12 min on 16 vCPUs (Intel Xeon).", "r²SCAN single point (24 atoms, 240 k-points, spin-polarised): 3.9 min on 16 vCPUs (Intel Xeon).", "Together these used 7.3 vCPU-hours."]}}